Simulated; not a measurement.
{"formula": "Li3FeF6", "space_group": "Pna2_1", "property": "lattice thermal conductivity", "of": {"temperature_K": 300}, "method": {"name": "the phonons' Boltzmann equation with three-phonon, four-phonon and isotope scattering but none by spins, and wave-like tunnelling between branches, on forces from r²SCAN+U", "program": "The DFT code, phono3py 4.13 and FourPhonon 1.3, with our own scripts for the force constants", "known_error": "In our test of r²SCAN near 300 K on 7 crystals with such strongly damped phonons, it was typically a factor of 1.4 from the measured value, and mostly too low. None of those was a metal or a magnet, or held hydrogen."}, "notes": ["The crystal is taken as perfectly ordered, and any mixing of its elements on one kind of site, as in a solid solution, would usually lower the conductivity, and greatly if their masses differ widely.", "The conductivity is a mean over directions, for the perfect lattice as it is at 0 K, whether or not that survives to this temperature.", "The force constants were fitted to the forces in 70 randomly displaced supercells, with Born charges found by perturbation theory with PBEsol+U, on the crystal as relaxed in that, with a U of 3.5 eV on Fe.", "The forces are those of the ferromagnetic state that was calculated, at 0 K. Heat that the spins carry is left out, and so is their scattering of phonons. That scattering would lower the lattice's part, above all where the spins are disordered. In our test at 300 K, MnF₂, MnO and MnTe, and NiO and Fe₂O₃ with a U, came out at 0.7 to 1.4 times their measured conductivities, but Cr₂O₃ at 3.4 times.", "The strongest bonds set the cubic forces' share, which says little of a loosely held atom.", "The carriers' medians are weighted by the heat that each mode carries, and that of the free path needn't be the product of the other two. These medians follow whichever modes still carry the heat, so more scattering can raise them.", "Branches are counted from the lowest at each wavevector.", "The phonons' mesh has 105 wavevectors, and a listed mode's share of the heat is that of all its equivalent wavevectors together. The modes nearest Γ also stand for the longer waves that the mesh misses, so their shares, and those of the lowest frequencies, depend on the mesh.", "Tunnelling between branches is in the conductivity, and is left out of the shares of the heat and of the medians.", "An element's sites are numbered in the order in which the structure lists them.", "The heat capacity and the diffusivity too are the vibrations' alone.", "Wavevectors q are in the reciprocal axes of the conventional cell.", "The remaining notes are on the crystal's structure and ground state.", "In our tests on five chlorides and bromides, the gap in r²SCAN with a U was up to 1.5 eV too narrow. We have tested no fluoride, whose gap may be several eV too narrow.", "r²SCAN+U can choose the wrong magnetic order, or give one to a crystal that really has none."], "caution": "Some of these results are doubtful; see the notes after them.", "structure": {"cell": {"a": 9.52, "b": 8.434, "c": 5.003}, "sites": [["Li", "4a", 0.1026, 0.0524, 0], ["Li", "4a", 0.1247, 0.6373, 0.4916], ["Li", "4a", 0.1489, 0.4481, 0.9979], ["Fe", "4a", 0.1287, 0.2587, 0.4985], ["F", "4a", 0.0095, 0.4187, 0.675], ["F", "4a", 0.0205, 0.0918, 0.656], ["F", "4a", 0.0228, 0.2556, 0.1679], ["F", "4a", 0.2305, 0.4409, 0.3512], ["F", "4a", 0.2412, 0.2659, 0.819], ["F", "4a", 0.2489, 0.6092, 0.8155]], "relaxed_in": "r²SCAN+U (U = 2.5 eV on Fe)", "starting_structure": "a calculated one from the Materials Cloud three-dimensional crystals database, as copied in the data set Massive Atomic Diversity"}, "values": {"conductivity_W_per_m_K": 2.0, "conductivity_by_axis_W_per_m_K": {"a": 1.6, "b": 2.1, "c": 2.3}, "isotopically_pure_conductivity_W_per_m_K": 2.0, "conductivity_in_100_nm_grains_W_per_m_K": 1.8, "conductivity_by_axis_within_one_100_nm_grain_W_per_m_K": {"a": 1.5, "b": 1.9, "c": 2.1}, "frequency_below_which_heat_is_carried_in_100_nm_grains_cm-1": {"50%": 61, "90%": 187}, "percent_of_heat_by_the_lowest_three_branches_in_100_nm_grains": 65, "lattice_thermal_diffusivity_mm2_per_s": 0.58, "isochoric_heat_capacity_MJ_per_m3_K": 3.38, "heat_carriers": {"median_free_path_nm": 8.9, "median_speed_km_per_s": 2.8, "median_lifetime_ps": 2.9, "percent_of_heat_capacity_that_carries_half_the_heat": 0.62}, "frequency_below_which_heat_is_carried_cm-1": {"50%": 58, "90%": 161}, "percent_of_heat_by_frequency_cm-1": {"0 to 50": 36, "50 to 100": 44, "100 to 150": 9, "150 to 200": 2, "200 to 250": 2, "250 to 300": 1, "over 300": 5}, "percent_of_heat_by_branch": {"1": 23, "2": 30, "3": 16, "4": 4, "5": 5, "6": 1, "7 to 120": 21}, "modes_that_carry_the_most_heat": [{"branch": 3, "at": "q = (0, 1/5, 0)", "equivalent_wavevectors": 2, "frequency_cm-1": 46, "speed_km_per_s": 5.7, "lifetime_ps": 6.3, "percent_of_heat": 5.1}, {"branch": 2, "at": "q = (0, 1/5, 0)", "equivalent_wavevectors": 2, "frequency_cm-1": 27, "speed_km_per_s": 3.4, "lifetime_ps": 15, "percent_of_heat": 4.4}, {"branch": 1, "at": "q = (1/3, 1/5, 0)", "equivalent_wavevectors": 4, "frequency_cm-1": 41, "speed_km_per_s": 2.8, "lifetime_ps": 7.6, "percent_of_heat": 4.0}, {"branch": 2, "at": "q = (0, 0, 1/7)", "equivalent_wavevectors": 2, "frequency_cm-1": 33, "speed_km_per_s": 3.3, "lifetime_ps": 11, "percent_of_heat": 3.9}, {"branch": 2, "at": "q = (1/3, 0, 1/7)", "equivalent_wavevectors": 4, "frequency_cm-1": 48, "speed_km_per_s": 2.9, "lifetime_ps": 6.6, "percent_of_heat": 3.6}, {"branch": 3, "at": "q = (0, 0, 1/7)", "equivalent_wavevectors": 2, "frequency_cm-1": 59, "speed_km_per_s": 5.9, "lifetime_ps": 3.2, "percent_of_heat": 3.6}, {"branch": 1, "at": "q = (1/3, 1/5, 1/7)", "equivalent_wavevectors": 8, "frequency_cm-1": 50, "speed_km_per_s": 2.8, "lifetime_ps": 3.9, "percent_of_heat": 3.3}, {"branch": 2, "at": "q = (1/3, 1/5, 1/7)", "equivalent_wavevectors": 8, "frequency_cm-1": 55, "speed_km_per_s": 3.0, "lifetime_ps": 3.2, "percent_of_heat": 3.1}], "heat_capacity_weighted_anharmonic_linewidth_percent_of_frequency": 6.7, "cubic_forces_at_classical_thermal_displacements_percent_of_harmonic": 21, "four_phonon_percent_of_heat_carrying_phonons_scattering": 14, "tunnelling_percent_of_conductivity": 45}, "ground_state": {"method": "r²SCAN+U", "program": "dft", "energy_above_hull_meV_per_atom": 0, "magnetic_order": "ferromagnetic", "kind_of_order_is_decided_in_this_method": false}, "notes_on_the_results": {"notes": ["The conductivity would be 10% higher without four-phonon scattering, and unchanged in the relaxation-time approximation.", "Our own correction for the longest sound waves, which phono3py's mesh samples poorly, gives 10% of the conductivity.", "The grains' walls are taken to scatter every phonon. The conductivity in grains includes 0.89 W/(m K) of tunnelling, which was calculated again with the walls' scattering added to the modes' widths. The values by axis within one grain include tunnelling.", "Tunnelling isn't calculated again for the mean values without four-phonon scattering and with one isotope of each element, but is held at 0.89 W/(m K).", "By the fitted force constants, the lowest optical mode at Γ is 72 cm⁻¹, with 70% of its kinetic energy on F (28% on F5 and 17% on F6) and 25% on Fe; and the lowest mode of the waves that double the cell, at q = (1/2, 0, 0), is 49 cm⁻¹, moving the atoms mostly along c, with 61% of its kinetic energy on F (11% on F2 and 11% on F5), 29% on Fe and 10% on Li. A mode can be low because its atoms are heavy, so these shares needn't show which atom is held most loosely.", "At 300 K its phonons are strongly damped. Heat then also shifts their frequencies, which is left out, and can change the value by a third or more.", "A separate calculation of its harmonic spectrum, by frozen waves, found no imaginary mode at its own wavevectors.", "The remaining notes are on the crystal's structure and ground state.", "The magnetic order is undecided, since the lowest states are too close to rank with confidence.", "The gap depends on the order: in r²SCAN+U and on the same k-points, another state, with opposed spins and no net moment, has a gap that is 0.05 eV wider."]}, "run_times": {"this_property": ["Drawing of randomly displaced supercells: 6 s on 4 vCPUs (Intel Xeon).", "r²SCAN+U single point, 74 runs (spin-polarised): from 12 s (120 atoms, 4 k-points) to 2.0 min (200 atoms, 4 k-points) on 16 vCPUs, summing to 45 min.", "PBEsol+U single point (40 atoms, 24 k-points, spin-polarised): 26 s on 4 vCPUs (Intel Xeon).", "PBEsol+U single point (40 atoms, 108 k-points, spin-polarised): 28 s on 16 vCPUs (AMD EPYC).", "PBEsol+U relaxation (40 atoms, 24 k-points, spin-polarised, 5 steps): 19 s on 16 vCPUs (AMD EPYC).", "PBEsol+U single point with band energies, 3 runs (40 atoms, 108 k-points, spin-polarised): from 24 s (bands at 19 k-points) to 38 s (bands at 55 k-points) on 16 vCPUs (AMD EPYC), summing to 99 s.", "PBEsol+U DFPT permittivity and Born charges with their ground state (40 atoms, 24 k-points, further k-points of its own for the field's response, spin-polarised): 91 s on 16 vCPUs (Intel Xeon).", "phono3py and FourPhonon, phonon Boltzmann transport with three-phonon scattering and randomly sampled four-phonon processes, after a fit of force constants to given forces (40 atoms, 105 three-phonon q-points): 12 min on 16 vCPUs (Intel Xeon).", "Together these used 16 vCPU-hours."]}}